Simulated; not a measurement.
{"formula": "Rb2SiH4", "space_group": "P2_1/m", "property": "band gap", "method": {"name": "HSE06, without phonons or spin–orbit coupling, but for the values that name the coupling", "program": "dft", "known_error": "In our tests on 150 semiconductors to which it gave 1 to 4 eV, HSE06 missed the measured gap by 0.3 eV on average, and was up to about 1 eV too narrow in ionic ones."}, "notes": ["HSE06's band edges were sought on its k-mesh, at points where the ground state's bands lie at or near their edges, and where its own levels pointed to a narrower gap. So a place that symmetry doesn't fix is usually taken from those bands, and is only rough.", "Coordinates of k are in the reciprocal axes of the conventional cell."], "values": {"band_gap_eV": 3.73, "gap_type": "indirect", "valence_top_at": "zone-boundary point k = (0, 0, 0.5)", "conduction_bottom_at": "near k = (0.5, 0.47, 0)", "least_direct_gap_eV": 3.82, "least_direct_gap_at": "zone-boundary point k = (0, 0, 0.5)", "band_gap_with_spin_orbit_eV": 3.73}, "structure": {"cell": {"a": 7.713, "b": 4.727, "c": 8.868, "beta": 107.84}, "sites": [["Rb", "2e", 0.0054, 0.25, 0.2966], ["Rb", "2e", 0.4819, 0.25, 0.6915], ["Si", "2e", 0.2583, 0.25, 0.994], ["H", "2e", 0.4588, 0.25, 0.0947], ["H", "2e", 0.7506, 0.25, 0.5024], ["H", "4f", 0.2007, 0.012, 0.0847]], "relaxed_in": "r²SCAN", "starting_structure": "a calculated one from the Alexandria database"}, "ground_state": {"method": "r²SCAN", "program": "dft", "energy_above_hull_meV_per_atom": 58, "band_gap_eV": 3.18, "magnetic_order": "none"}, "notes_on_the_results": {"notes": ["Spin–orbit coupling doesn't change the gap in r²SCAN on this structure, and so is taken not to change HSE06's."]}, "run_times": {"this_property": ["HSE06 single point with band energies (14 atoms, 16 k-points, bands at 3 k-points): 14 s on 16 vCPUs (Intel Xeon).", "r²SCAN+SOC single point with band energies (14 atoms, 32 k-points, with a search for the band edges over many further k-points): 6 s on 16 vCPUs (AMD EPYC).", "Together these used 5.3 vCPU-minutes.", "Of these, the runs added for a study of the band edges with spin–orbit coupling (methods run: r²SCAN+SOC) used 96 vCPU-seconds.", "A calculation may also rest on runs that weren't added for it."]}}